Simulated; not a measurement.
{"title": "Dissociative adsorption, on bare Al(111): Ru(dmbd)(CO)₃ dissociates at its bond to CO", "sort": "dissociative adsorption", "process": "Steps of this sort occur in chemical vapour and atomic layer deposition. These molecules and this surface are one of many combinations that were calculated for comparison, and need not be a working process.", "equation": "Ru(dmbd)(CO)₃ → Ru(dmbd)(CO)₂* + CO*", "notation": "A star marks what is bound to the surface. dmbd is 2,3-dimethylbutadiene and CO is carbonyl.", "surface": "bare Al(111)", "molecules": ["Ru(dmbd)(CO)₃, tricarbonyl(2,3-dimethylbutadiene)ruthenium"], "series": [{"series": "on several surfaces: Ru(dmbd)(CO)₃ dissociates at its bond to CO", "what_changes": "the surface", "here": "bare Al(111)"}], "method": {"slab": "The slab was cut from the bulk crystal, with 4 atomic layers. The lowest 2 are held at the bulk's places. The cell has r²SCAN+rVV10's own lattice constants. For this record DFT relaxed all but the 32 held atoms of the slab's 64 (Al₆₄), in a periodic cell of 11.28 by 11.28 Å at 120° (1.10 nm²) that is 27.5 Å high.", "dft": "Plane-wave PAW DFT in our DFT code, with a cutoff of 540 eV (around which the plane waves fade out), a 3×3 mesh of k-points centred on Γ, Gaussian smearing of 0.2 eV and a dipole correction. Each gas is one molecule in a box, at the same cutoff. Structures were converged on r²SCAN+rVV10's own forces, to 0.03 eV/Å unless a doubt says otherwise, by our optimiser, in which a learned potential only chooses the next point. Each energy is then a single point with a search for lower electronic states, magnetic ones included. The values in rev-vdW-DF2 and RPBE are such single points on r²SCAN+rVV10's structures, and not those methods' own minima or saddles. RPBE has no dispersion term, so can put a state that dispersion binds, as it does a large adsorbed molecule, far too high.", "search": "Paths were searched with the potential PET-MAD (PET-MAD-S 1.6, learned from r²SCAN without spin), with D3(BJ) added. From 6 choices of reacting atoms it relaxed 224 poses with the bonds half made, tried to climb from 32 of them to saddles, and drove the bonds from 20 other starts, and found 7 paths, repeats included. The choices were of these sorts: over one Al atom; with the molecule's Ru brought to an Al atom bonded to nine Al, and its C to an Al atom bonded to nine Al; with only the ligand brought to an Al atom bonded to nine Al. A second learned potential made 186 further searches for saddles and relaxed 200 poses of the adsorbed gas. The path that is given began as the second potential's proposal. 5 of the lowest paths were then tried in DFT. The record gives one that runs downhill from the gas if there is one, and otherwise the lowest, preferring those without side reactions. Each saddle has a negative curvature in DFT, and was followed down on both sides. A lower path, or another reaction altogether, may exist. Any barrier between the gas and the path's start wasn't searched for in DFT.", "zero_point_terms": "They are harmonic, from the vibrations of 5 atoms at and around the reacting bonds, with all the others held. Each is for r²SCAN+rVV10's own states, and needn't suit a method whose value is between others. None is given for a value whose free molecule isn't wholly among those atoms.", "warnings": "The optimiser's points go through the program's interface for dynamics, which can warn of a trajectory's energy whenever the search jumps to an unrelated structure. A real change of electronic state at a given structure shows against its single point, and is then listed as a doubt."}, "known_errors": ["This sort of step missed our check against measurements. Against 10 barriers from the gas to the dissociation of H₂, CH₄ and NH₃ on elemental metals, derived from experiments, r²SCAN+rVV10 was off by 0.34 eV on average (55% of their mean size), and too low in 9. Of 24 differences over 0.3 eV between those cases, r²SCAN+rVV10 had the right sign in 24, and was off by 0.26 eV (35%) on average. Most of the references are for a rigid face, where ours relaxes. That of H₂ on Ru is on the way in from the gas, where ours is a later saddle. No precursor was checked.", "In 97 random steps of this kind, searched with one potential, a second search with twice the tries found a path more than 0.1 eV lower, or one with no barrier, in 16, where barriers averaged 0.9 eV. Three slower ones hadn't ended, and neither search can find a mechanism that wasn't among its routes.", "On our structures, mostly of non-metals, VASP's single points repeated 133 of r²SCAN+rVV10's barriers to 0.008 eV on average (1% of their mean size), and 159 reaction energies to 0.012 eV (1%). A finer k-mesh moved such values by under 0.01 eV on average (under 1%), and by 0.17 eV at most.", "Energies are electronic ones, extrapolated to no smearing, with no zero-point, thermal or entropy terms and no spin–orbit coupling. They hold for this slab and coverage, and the slab's size wasn't varied for this case."], "doubts": ["Some of these results are doubtful; see the notes after them."], "reacting_bonds": {"site_and_mechanism": "with the molecule's Ru brought to an Al atom bonded to nine Al, and its C to an Al atom bonded to nine Al", "bonds_to_break": ["Ru65–C82"], "pairs_that_the_search_drew_together": ["Ru65–Al51", "C82–Al52"]}, "outcome": "One saddle was found on the path.", "values": [{"quantity": "barrier", "definition": "The energy of the saddle less that of the adsorbed complex. The path itself starts 0.43 eV above the latter, and no barrier between those two was calculated.", "eV": {"r²SCAN+rVV10": 0.53, "rev-vdW-DF2": 0.5, "RPBE": 0.69}, "agreement": "The slab's 2 methods with dispersion span 0.03 eV, or 6% of r²SCAN+rVV10's value.", "zero_point_term_to_add_eV": {"r²SCAN+rVV10": -0.05}}, {"quantity": "saddle's energy from the gas", "definition": "The energy of the saddle less that of the reactants apart. It's negative where the saddle lies below the gas's level.", "eV": {"r²SCAN+rVV10": 0.13, "rev-vdW-DF2": 0.06, "RPBE": 1.51}, "agreement": "The slab's 2 methods with dispersion agree on the sign, and span 0.07 eV, or 54% of r²SCAN+rVV10's value. RPBE, without dispersion, has the same sign as r²SCAN+rVV10."}, {"quantity": "reverse barrier", "definition": "The energy of the saddle less that of the path's end.", "eV": {"r²SCAN+rVV10": 0.55, "rev-vdW-DF2": 0.55, "RPBE": 0.41}, "agreement": "The slab's 2 methods with dispersion span 0.00 eV, or 0% of r²SCAN+rVV10's value.", "zero_point_term_to_add_eV": {"r²SCAN+rVV10": 0.02}}, {"quantity": "largest rise", "definition": "Each method's own largest rise from one state to a later one, between the reactants and the products, among the states that it calculated. In r²SCAN+rVV10 it's from the adsorbed complex to the saddle.", "eV": {"r²SCAN+rVV10": 0.53, "rev-vdW-DF2": 0.5, "RPBE": 1.51}, "agreement": "The slab's 2 methods with dispersion span 0.03 eV, or 6% of r²SCAN+rVV10's value.", "zero_point_term_to_add_eV": {"r²SCAN+rVV10": -0.05}}, {"quantity": "adsorption energy", "definition": "The energy of the adsorbed complex less that of the reactants apart. It's negative where the gas binds. The value includes a change in the gas, in which Ru65–C67 and Ru65–C69 parted. Only places near the reacting sites were searched.", "eV": {"r²SCAN+rVV10": -0.41, "rev-vdW-DF2": -0.44, "RPBE": 0.82}, "agreement": "The slab's 2 methods with dispersion agree on the sign, and span 0.03 eV, or 7% of r²SCAN+rVV10's value. RPBE, without dispersion, has the opposite sign to r²SCAN+rVV10."}, {"quantity": "reaction energy", "definition": "The energy of the path's end less that of the reactants apart. It's negative where the step releases energy. The product is the minimum in which this path ends, and may not be the lowest.", "eV": {"r²SCAN+rVV10": -0.42, "rev-vdW-DF2": -0.49, "RPBE": 1.1}, "agreement": "The slab's 2 methods with dispersion agree on the sign, and span 0.07 eV, or 17% of r²SCAN+rVV10's value. RPBE, without dispersion, has the opposite sign to r²SCAN+rVV10."}, {"quantity": "reaction energy to the lowest product found", "definition": "The same equation's energy, to the lowest product of a separate search over sites and conformers, which a learned potential proposed and DFT relaxed. No path to that product was calculated. This case's series take this value. Its route or site, before it relaxed: with only the ligand brought to an Al atom bonded to nine Al. In it C84 is bonded to O85 and Al62.", "eV": {"r²SCAN+rVV10": -0.5, "rev-vdW-DF2": -0.53, "RPBE": 0.99}, "agreement": "The slab's 2 methods with dispersion agree on the sign, and span 0.03 eV, or 6% of r²SCAN+rVV10's value. RPBE, without dispersion, has the opposite sign to r²SCAN+rVV10."}], "rate_constants": {"about": "log₁₀ of rates in s⁻¹ over one saddle at one site, by harmonic transition-state theory. Each takes its method's energies, and r²SCAN+rVV10's quantum vibrations of the atoms that the zero-point terms cover, with those under 50 cm⁻¹ raised to that. The spread is that of the methods with dispersion. It isn't the whole error, since tunnelling, other paths, anharmonic motion and the other atoms' entropy are left out. None is given where a barrier is too low for the theory, or from a molecule that the method binds by under 3kT. They haven't been checked against measurements, and aren't rates of growth or etching.", "tables": [{"of": "From the adsorbed complex over the saddle. The molecule can desorb instead, so this doesn't rank gases by how readily they react.", "rates": [{"celsius": 100, "log10_per_second": {"r²SCAN+rVV10": 6.2, "rev-vdW-DF2": 6.6, "RPBE": null}, "spread_in_decades": 0.4}, {"celsius": 200, "log10_per_second": {"r²SCAN+rVV10": 7.7, "rev-vdW-DF2": 8.0, "RPBE": null}, "spread_in_decades": 0.3}, {"celsius": 300, "log10_per_second": {"r²SCAN+rVV10": 8.6, "rev-vdW-DF2": 8.9, "RPBE": null}, "spread_in_decades": 0.3}, {"celsius": 400, "log10_per_second": {"r²SCAN+rVV10": 9.3, "rev-vdW-DF2": 9.5, "RPBE": null}, "spread_in_decades": 0.2}]}, {"of": "Backwards from the path's end over the saddle.", "rates": [{"celsius": 100, "log10_per_second": {"r²SCAN+rVV10": 4.8, "rev-vdW-DF2": 4.8, "RPBE": 6.6}, "spread_in_decades": 0.0}, {"celsius": 200, "log10_per_second": {"r²SCAN+rVV10": 6.4, "rev-vdW-DF2": 6.4, "RPBE": 7.9}, "spread_in_decades": 0.0}, {"celsius": 300, "log10_per_second": {"r²SCAN+rVV10": 7.4, "rev-vdW-DF2": 7.4, "RPBE": 8.6}, "spread_in_decades": 0.0}, {"celsius": 400, "log10_per_second": {"r²SCAN+rVV10": 8.2, "rev-vdW-DF2": 8.2, "RPBE": 9.2}, "spread_in_decades": 0.0}]}]}, "states": {"about": "All of these are r²SCAN+rVV10's, unless a key names another method. An atom's number is its place in the cell, and a bonded neighbour is any atom within about 1.3 times the sum of the covalent radii, which at a saddle can be a mere contact. Energies count from the surface before the step, with any arriving gas far away. An imaginary wavenumber is from DFT's curvature along a direction that the optimiser's model gave, so its size is a lower limit. Stiff vibrations are the harmonic ones above 1300 cm⁻¹, of the atoms around the reacting bonds alone. Bader's charges are left out where their basins were doubtful, and on a slab with covalent bonds between like atoms, where their signs can mislead. Löwdin's are on another scale, and are too positive by the electrons that their orbitals miss, as their mean shows. Where a molecule has no bound empty level, its LUMO is a state of its box. The dipole is the whole cell's, and is positive where its positive end is on top.", "in_order": [{"state": "the surface before the step", "is": "a minimum", "bonded_neighbours_Å": {"Al51": "9 Al at 2.82 to 2.83", "Al52": "9 Al at 2.82 to 2.83"}, "loewdin_charges_e": {"Al51": 0.05, "Al52": 0.05, "mean of all atoms": 0.05}, "work_function_eV": 4.14, "dipole_e_Å": 0.0}, {"state": "the arriving gas", "is": "a molecule of RuC₉H₁₀O₃", "lengths_Å": {"Ru65–C82": 1.91}, "stiff_vibrations_per_cm": [2051], "bonded_neighbours_Å": {"Ru65": "C84 1.91, C82 1.91, C86 1.91, C71 2.20, C66 2.20, C69 2.21, C67 2.21", "C82": "O83 1.15, Ru65 1.91"}, "bader_charges_e": {"Ru65": 0.87, "C82": 0.99}, "loewdin_charges_e": {"Ru65": 0.75, "C82": 0.2, "mean of all atoms": 0.05}, "homo_lumo_gap_eV": {"r²SCAN+rVV10": 4.22}}, {"state": "the adsorbed complex", "is": "a minimum off the path, the lowest that was found with the gas whole, which may lie at another site", "energy_eV": -0.41, "lengths_Å": {"Ru65–C82": 1.93, "Ru65–Al52": 2.85, "Ru65–Al56": 2.85}, "stiff_vibrations_per_cm": [2013], "bonded_neighbours_Å": {"Al52": "9 Al at 2.81 to 2.94, Ru65 2.85", "Al56": "9 Al at 2.81 to 2.94, Ru65 2.85", "Ru65": "C84 1.93, C82 1.93, C86 1.93, C71 2.20, C66 2.20, Al52 2.85, Al56 2.85, Al51 2.91", "C82": "O83 1.15, Ru65 1.93"}, "loewdin_charges_e": {"Al52": 0.01, "Al56": 0.01, "Ru65": 0.69, "C82": 0.21, "mean of all atoms": 0.05}, "work_function_eV": 4.07, "dipole_e_Å": 0.03, "other_bonds_since_the_reactants": "Al52–Ru65 and Al56–Ru65 formed, and Ru65–C67 and Ru65–C69 parted"}, {"state": "the path's start", "is": "a minimum", "energy_eV": 0.02, "lengths_Å": {"Ru65–C82": 2.2, "Ru65–Al51": 3.1, "C82–Al52": 2.17}}, {"state": "the saddle", "is": "a saddle", "energy_eV": 0.13, "lengths_Å": {"Ru65–C82": 2.75, "Ru65–Al51": 2.79, "C82–Al52": 2.02}, "imaginary_wavenumber_per_cm": 86, "stiff_vibrations_per_cm": [1867], "bonded_neighbours_Å": {"Al51": "Ru65 2.79, 9 Al at 2.79 to 3.07", "Al52": "C82 2.02, 9 Al at 2.79 to 2.99", "Ru65": "C86 1.87, C84 1.88, C71 2.16, C69 2.25, C66 2.27, C67 2.31, Al51 2.79", "C82": "O83 1.16, Al52 2.02"}, "loewdin_charges_e": {"Al51": -0.02, "Al52": 0.13, "Ru65": 0.7, "C82": 0.11, "mean of all atoms": 0.05}, "work_function_eV": 3.6, "dipole_e_Å": 0.3}, {"state": "the path's end", "is": "a minimum", "energy_eV": -0.42, "lengths_Å": {"Ru65–C82": 4.53, "Ru65–Al51": 2.84, "C82–Al52": 3.06}, "stiff_vibrations_per_cm": [1650], "bonded_neighbours_Å": {"Al51": "9 Al at 2.81 to 2.94, Ru65 2.84", "Al52": "9 Al at 2.79 to 2.96, Ru65 2.83", "Ru65": "C86 1.89, C84 1.89, C71 2.21, C69 2.25, C66 2.27, C67 2.29, Al52 2.83, Al51 2.84, Al56 2.87", "C82": "O83 1.19, Al49 2.12, Al64 2.13"}, "loewdin_charges_e": {"Al51": 0.05, "Al52": 0.01, "Ru65": 0.69, "C82": -0.04, "mean of all atoms": 0.05}, "work_function_eV": 3.6, "dipole_e_Å": 0.31, "other_bonds_since_the_reactants": "Al49–C82, Al52–Ru65, Al56–Ru65 and Al64–C82 formed"}]}, "structures": {"about": "Positions in Å of the reacting groups and the atoms that hold them, with the vacuum along +z. The slab is periodic in its plane, so two bonded atoms may be printed a cell apart. The minima and saddles are r²SCAN+rVV10's.", "the path's start": "Al49 -0.01 6.53 12.86; Al51 2.83 1.62 13.15; Al52 1.44 4.05 13.02; Al56 4.24 4.07 12.84; Al64 -1.43 4.07 12.86; Ru65 2.36 2.47 16.09; C66 4.36 3.49 16.43; C67 3.37 4.24 17.13; C68 3.23 5.70 16.87; C69 2.51 3.53 18.02; C70 1.38 4.19 18.76; C71 2.79 2.13 18.17; H72 4.90 4.01 15.65; H73 4.93 2.72 16.93; H74 3.57 5.96 15.86; H75 2.21 6.07 16.99; H76 3.87 6.24 17.57; H77 0.84 4.90 18.14; H78 1.77 4.73 19.62; H79 0.68 3.44 19.12; H80 2.08 1.54 18.74; H81 3.82 1.79 18.28; C82 1.20 4.09 15.17; O83 0.48 4.83 15.75; C84 0.66 1.68 16.31; O85 -0.35 1.19 16.56; C86 3.28 0.83 15.74; O87 3.87 -0.16 15.85", "the saddle": "Al49 -0.02 6.54 12.83; Al51 2.83 1.63 13.21; Al52 1.43 4.04 13.10; Al56 4.23 4.08 12.87; Al64 -1.42 4.06 12.85; Ru65 2.64 2.46 15.86; C66 4.59 3.54 16.27; C67 3.56 4.32 16.87; C68 3.42 5.78 16.55; C69 2.68 3.65 17.77; C70 1.56 4.34 18.49; C71 2.94 2.26 17.99; H72 5.19 4.03 15.51; H73 5.15 2.82 16.86; H74 3.95 6.02 15.63; H75 2.39 6.11 16.47; H76 3.89 6.36 17.35; H77 1.24 5.26 18.02; H78 1.90 4.58 19.50; H79 0.70 3.68 18.59; H80 2.20 1.71 18.55; H81 3.96 1.92 18.17; C82 0.84 4.35 15.02; O83 0.21 4.80 15.88; C84 0.92 1.73 16.03; O85 -0.09 1.25 16.30; C86 3.53 0.82 15.72; O87 4.09 -0.17 15.92", "the path's end": "Al49 0.06 6.57 12.94; Al51 2.81 1.63 13.03; Al52 1.42 4.09 13.12; Al56 4.21 4.06 13.10; Al64 -1.43 3.99 12.92; Ru65 2.78 3.16 15.42; C66 4.55 4.46 16.00; C67 3.36 5.11 16.47; C68 3.07 6.55 16.18; C69 2.49 4.35 17.31; C70 1.21 4.90 17.84; C71 2.92 3.03 17.62; H72 5.18 5.06 15.35; H73 5.13 3.82 16.65; H74 3.73 6.94 15.42; H75 2.03 6.72 15.87; H76 3.24 7.13 17.09; H77 0.68 5.52 17.11; H78 1.42 5.52 18.72; H79 0.54 4.10 18.15; H80 2.21 2.38 18.12; H81 3.96 2.82 17.85; C82 -0.99 5.46 14.40; O83 -1.15 5.52 15.59; C84 0.96 2.66 15.57; O85 -0.08 2.33 15.94; C86 3.59 1.46 15.58; O87 4.03 0.48 16.00"}, "notes_on_the_results": {"doubts": ["The path's start lies 0.43 eV above the adsorbed complex. No path up to it was converged, so a higher saddle may lie there. Or a much easier way may start from that complex."]}, "run_times": ["search for the step's paths with the learned potential PET-MAD and D3(BJ) (87 atoms): 5,268 s on 16 vCPUs (Intel Xeon).", "first guesses at the step's saddles with the learned potential PET-MAD and D3(BJ) (87 atoms): 385 s on 16 vCPUs (Intel Xeon).", "searches for saddles and their ends with a learned potential, and not DFT, 3 runs (87 atoms): 14 to 482 s each on one shared H100.", "turning groups about their bonds, with no energies: 2 s on 4 vCPUs (AMD EPYC).", "relaxations with a learned potential, and not DFT, 2 runs (87 atoms): 15 to 68 s each on one shared H100.", "checks of the proposed structures with the learned potential PET-MAD and D3(BJ), 2 runs (87 atoms): 35 to 175 s each on 8 vCPUs (AMD EPYC).", "r²SCAN+rVV10 relaxation in our DFT code, with the learned potential PET-MAD choosing the steps, 7 runs (64 to 87 atoms): 46 to 493 s each on 16 vCPUs (AMD EPYC, Intel Xeon, Intel Xeon 6975P-C).", "r²SCAN+rVV10 single point in our DFT code, with a search for lower electronic states, 10 runs (64 to 87 atoms): 150 to 474 s each on 16 vCPUs (AMD EPYC, AMD EPYC 9755, Intel Xeon).", "r²SCAN+rVV10 relaxation of a molecule in our DFT code, with the learned potential PET-MAD choosing the steps (23 atoms): 62 s on 16 vCPUs (AMD EPYC).", "r²SCAN+rVV10 single point of a molecule in our DFT code, with a search for lower electronic states (23 atoms): 45 s on 16 vCPUs (AMD EPYC).", "r²SCAN+rVV10 search for saddles and their ends in our DFT code, with the learned potential PET-MAD choosing the steps (87 atoms): 12,326 s on 16 vCPUs (Intel Xeon).", "search for the lowest product with the learned potential PET-MAD and D3(BJ) (87 atoms): 663 s on 16 vCPUs (AMD EPYC).", "rev-vdW-DF2 single point in our DFT code, with a search for lower electronic states, 2 runs (64 to 87 atoms): 119 to 214 s each on 16 vCPUs (AMD EPYC, Intel Xeon).", "RPBE single point in our DFT code, with a search for lower electronic states, 2 runs (64 to 87 atoms): 81 to 188 s each on 16 vCPUs (AMD EPYC, AMD EPYC 9755).", "rev-vdW-DF2 single point of a molecule in our DFT code, with a search for lower electronic states (23 atoms): 27 s on 16 vCPUs (AMD EPYC).", "RPBE single point of a molecule in our DFT code, with a search for lower electronic states (23 atoms): 22 s on 16 vCPUs (AMD EPYC).", "rev-vdW-DF2 single points on 3 structures in our DFT code, with a search for lower electronic states (87 atoms): 854 s on 16 vCPUs (AMD EPYC 9755).", "RPBE single points on 3 structures in our DFT code, with a search for lower electronic states (87 atoms): 280 s on 16 vCPUs (AMD EPYC).", "r²SCAN+rVV10 force constants by finite differences in our DFT code, 5 runs (23 to 87 atoms): 107 to 838 s each on 16 vCPUs (AMD EPYC, AMD EPYC 9755, Intel Xeon)."]}